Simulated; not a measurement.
{"formula": "Rh2GaAl8", "space_group": "C2/m", "property": "Bader charges", "method": {"name": "r²SCAN, with Bader's analysis of an all-electron density by linearised augmented plane waves (LAPW), on the structure that was relaxed by PAW", "program": "The DFT code, after a first analysis in the DFT code", "known_error": "LAPW is used since a first analysis by PAW showed a very flat density between the atoms. There a small change of the density can create, remove or multiply the electrons outside the atoms, and the DFT code warns that even a small error or strain can change an atom's charge by over 1 e. We give no figure for LAPW's own error, and these values are for one functional, one volume and one k-mesh, and for its default basis. A larger basis can still change or remove a faint maximum."}, "notes": ["Sites are numbered by element in the order of the structure's list, and are given only where an element's atoms differ by 0.05 e or more.", "A Bader charge is not an oxidation state: in a salt it's usually smaller, and in an alloy it also counts how the atoms share the space.", "Our own script averages the atoms' charges, and gives any maximum of the density on a bond between two like atoms of a non-metal or metalloid to those atoms.", "Electrons between the atoms, as in an electride, count as an atom's unless the density has a maximum there."], "structure": {"cell": {"a": 6.962, "b": 13.875, "c": 4.752, "beta": 132.38}, "sites": [["Rh", "4g", 0, 0.341, 0], ["Ga", "2a", 0, 0, 0], ["Al", "4h", 0, 0.1033, 0.5], ["Al", "4i", 0.4477, 0, 0.6988], ["Al", "8j", 0.2461, 0.3168, 0.7505]], "relaxed_in": "r²SCAN", "starting_structure": "a calculated one from the Alexandria database"}, "values": {"mean_charges_e": {"Rh": -4.35, "Ga": -1.46, "Al": 1.39}, "charges_of_unlike_sites_e": {"Al1": 1.08, "Al2": 1.63, "Al3": 1.43}, "mean_basin_volumes_Å3": {"Rh": 34.1, "Ga": 22.5, "Al": 9.3}, "electrons_outside_the_atoms_per_formula_unit": 0.98}, "ground_state": {"method": "r²SCAN", "program": "dft", "energy_above_hull_meV_per_atom": 50, "magnetic_order": "none"}, "notes_on_the_results": {"notes": ["The density has maxima away from the nuclei, whose 0.98 electrons per formula unit belong to no atom.", "Of those electrons, 0.36 lie in maxima that are faint: on the way to a nearby nucleus the density falls by at most 0.11%. The charges of a formula unit's atoms add up to the electrons outside the atoms, and so depend on them too.", "All the electrons outside the atoms lie on bonds between two Al atoms. It's only by convention that they count as no atom's, since our script would give such a maximum between two Si atoms to those atoms.", "A run by PAW on the same build, with a cutoff of 700 eV, has 0.89 electrons per formula unit outside the atoms, and the same charges within 0.05 e.", "The basins leave out 3% of the cell, where the density is under 0.001 electrons per bohr³ or belongs to no atom."]}, "run_times": {"this_property": ["r²SCAN single point with Bader charges (11 atoms, 540 k-points): 17 s on 16 vCPUs (AMD EPYC).", "r²SCAN all-electron LAPW single point with Bader charges (11 atoms, 540 k-points): 6.6 min on 4 vCPUs (Intel Xeon).", "r²SCAN single point with Bader charges (11 atoms, 540 k-points, 700 eV cutoff): 37 s on 4 vCPUs (Intel Xeon).", "Together these used 33 vCPU-minutes."]}}